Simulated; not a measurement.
{"material": "monolayer PtSe₂ on NiAl(110)", "family": "contacts to monolayer semiconductors", "design": {"channel": "PtSe2", "contact": "NiAl", "face": null}, "system": "monolayer PtSe₂ on NiAl(110)", "channel": "PtSe₂", "contact": "NiAl", "contact_structure": "B2", "contact_face": "(110)", "method": "One unstrained sheet on a slab of the contact, relaxed in r²SCAN+rVV10 by our DFT code, with 0.1 eV of Gaussian smearing, from a structure that the learned potential PET-MAD had chosen and relaxed. The free sheet's HSE06 band edges, with spin–orbit shifts from r²SCAN in VASP, are placed by the electrostatic potential at the sheet's innermost atoms. The values are the cells' weighted mean.", "check_against_measurements": {"summary": "Against published spectra of 18 monolayers on clean conductors (such as those of Bruix et al.), hole barriers were 0.20 eV off (root mean square, and 0.64 at worst), and the change from one channel to another 0.13 eV off, while three monolayer transistors' electron barriers (Xing et al. and Liu et al.) were 0.16 to 0.63 eV under the calculated ones. The change from one contact to another is much less sure: in those spectra it was 0.23 eV off, no better than predicting no change (0.20), and in devices, mostly of thicker flakes that were calculated as one sheet, it was 0.34 eV off against 0.42, a gain that rests on one laboratory's series, with only 5 of 14 large calculated changes measured at half their size or more. One more measured contact gave no result, as its relaxation didn't settle. A later comparison, with one spectrum each of MoSSe, WSSe, PtTe₂, phosphorene, arsenene and PbI₂ (such as that of Sakano et al.), was worse: their hole barriers were 0.38 eV off (0.73 for phosphorene), and a change of channel 0.41 eV, against 0.73 for predicting none. Beyond those, only the dichalcogenides of Mo and W, PtSe₂, InSe and GaSe were compared. The other properties, the metallic compounds and most of the other contacts weren't.", "properties": {"electron barrier": {"bar": "missed, with an error of 0.23 eV in a change of contact in spectra, against 0.20 for predicting no change, though it met the bar in devices and, over all the spectra, for a change of channel", "least_change_taken_as_resolved": "0.45 eV"}, "hole barrier": {"bar": "missed, with an error of 0.23 eV in a change of contact in spectra, against 0.20 for predicting no change, though it met the bar in devices and, over all the spectra, for a change of channel", "least_change_taken_as_resolved": "0.45 eV"}}, "failed": {"a barrier's change between two contacts, against spectra": "an error in a change of 0.23 eV, against a bar of 0.40 and 0.20 for predicting no change, though it beat that against devices"}}, "limits": "This is an ideal, clean and static contact to an undoped sheet, unlike a metal that is evaporated straight onto one. The free sheet's edges are moved rigidly, which leaves out the contact's screening of the gap and the mixing of their states. Barriers read from transistors can be far lower. Only pure Fe, Co and Ni have spin, and no charge density wave is looked for. The sheet can shift one thin slab's work function by up to about 0.3 eV.", "caution": "Some of these results are doubtful; see the notes after them.", "definitions": "The electron barrier is the sheet's conduction edge less the Fermi level, and the hole barrier the Fermi level less its valence edge. The spacing is between the two facing planes of atoms. The work of separation parts the two without letting either relax.", "free_sheet": {"structure": "1T", "lattice_A": [3.684, 3.684], "ionisation_energy_eV": 5.874, "electron_affinity_eV": 4.133}, "values": {"electron_barrier_eV": 1.025, "hole_barrier_eV": 0.716, "work_function_of_slab_underside_eV": 4.901, "vacuum_level_change_on_adding_sheet_eV": 0.013, "rigid_work_of_separation_J_per_m2": 1.074, "spacing_between_outer_planes_A": 2.331}, "cells": [{"contact_thickness": "5 planes", "contact_strains": [0.037, -0.0179], "area_A2": 94.05, "weight": 0.5, "values": {"electron_barrier_eV": 1.023, "hole_barrier_eV": 0.718, "work_function_of_slab_underside_eV": 4.898, "vacuum_level_change_on_adding_sheet_eV": 0.013, "rigid_work_of_separation_J_per_m2": 1.085, "spacing_between_outer_planes_A": 2.33}, "largest_force_eV_per_A": 0.017, "structure_from_learned_potential": {"cell_A": [[-1.842, 9.572, 0.0], [-9.211, -3.191, 0.0], [0.0, 0.0, 27.286]], "symbols": ["Pt", "Se", "Se", "Pt", "Se", "Se", "Pt", "Se", "Se", "Pt", "Se", "Se", "Pt", "Se", "Se", "Pt", "Se", "Se", "Pt", "Se", "Se", "Pt", "Se", "Se", "Al", "Al", "Al", "Al", "Al", "Al", "Al", "Al", "Ni", "Ni", "Ni", "Ni", "Ni", "Ni", "Ni", "Ni", "Al", "Al", "Al", "Al", "Al", "Al", "Al", "Al", "Ni", "Ni", "Ni", "Ni", "Ni", "Ni", "Ni", "Ni", "Al", "Al", "Al", "Al", "Al", "Al", "Al", "Al", "Ni", "Ni", "Ni", "Ni", "Ni", "Ni", "Ni", "Ni", "Al", "Al", "Al", "Al", "Al", "Al", "Al", "Al", "Ni", "Ni", "Ni", "Ni", "Ni", "Ni", "Ni", "Ni", "Al", "Al", "Al", "Al", "Al", "Al", "Al", "Al", "Ni", "Ni", "Ni", "Ni", "Ni", "Ni", "Ni", "Ni"], "positions_A": [[-12.268, 1.449, 18.826], [-12.216, 3.583, 20.153], [-10.407, 2.406, 17.412], [-14.133, 4.658, 18.909], [-14.129, 6.797, 20.242], [-12.378, 5.752, 17.437], [-8.57, 1.474, 18.89], [-8.616, 3.66, 20.098], [-6.692, 2.561, 17.448], [-10.461, 4.635, 18.705], [-10.466, 6.685, 20.165], [-8.631, 5.771, 17.298], [-12.298, 7.841, 18.875], [-12.295, 9.971, 20.218], [-10.414, 8.917, 17.652], [-4.905, 1.473, 18.895], [-4.935, 3.619, 20.18], [-3.066, 2.486, 17.47], [-6.763, 4.695, 18.778], [-6.768, 6.748, 20.225], [-4.886, 5.773, 17.504], [-8.606, 7.833, 18.936], [-8.585, 10.02, 20.286], [-6.8, 8.888, 17.598], [-4.582, -1.585, 15.138], [-8.519, -0.4, 15.147], [0.014, 0.023, 15.082], [-3.918, 1.191, 15.095], [-7.853, 2.381, 15.105], [-3.247, 3.974, 15.094], [-7.113, 5.169, 15.083], [-2.554, 6.799, 15.07], [-6.216, 0.388, 15.015], [-10.186, 1.672, 15.126], [-1.63, 2.026, 15.006], [-5.546, 3.175, 15.053], [-9.429, 4.392, 15.034], [-4.834, 5.956, 15.17], [-6.884, -2.456, 15.06], [-2.252, -0.784, 15.104], [-4.49, 7.379, 13.112], [-6.563, -0.997, 13.112], [-9.096, 5.783, 13.112], [-1.957, 0.598, 13.112], [-5.872, 1.795, 13.112], [-1.266, 3.39, 13.112], [-5.181, 4.587, 13.112], [-9.787, 2.991, 13.112], [-4.26, -0.199, 13.093], [-8.175, 0.997, 13.093], [-8.866, -1.795, 13.093], [-3.569, 2.592, 13.093], [-7.484, 3.789, 13.093], [-2.878, 5.384, 13.093], [-6.793, 6.581, 13.093], [-2.188, 8.177, 13.093], [-2.533, 6.78, 11.086], [-4.606, -1.595, 11.086], [-7.139, 5.185, 11.086], [0.0, 0.0, 11.086], [-3.915, 1.197, 11.086], [-8.52, -0.399, 11.086], [-3.224, 3.988, 11.086], [-7.829, 2.393, 11.086], [-2.303, -0.798, 11.084], [-6.218, 0.399, 11.084], [-6.908, -2.393, 11.084], [-1.612, 1.994, 11.084], [-5.527, 3.191, 11.084], [-10.132, 1.595, 11.084], [-4.836, 5.983, 11.084], [-9.441, 4.387, 11.084], [-9.787, 2.991, 9.055], [-4.49, 7.379, 9.055], [-5.181, 4.587, 9.055], [-9.096, 5.783, 9.055], [-1.957, 0.598, 9.055], [-6.563, -0.997, 9.055], [-1.266, 3.39, 9.055], [-5.872, 1.795, 9.055], [-2.188, 8.177, 9.103], [-4.26, -0.199, 9.103], [-6.793, 6.581, 9.103], [-8.866, -1.795, 9.103], [-3.569, 2.592, 9.103], [-8.175, 0.997, 9.103], [-2.878, 5.384, 9.103], [-7.484, 3.789, 9.103], [-7.829, 2.393, 7.0], [-2.533, 6.78, 7.0], [-3.224, 3.988, 7.0], [-7.139, 5.185, 7.0], [-11.053, 6.382, 7.0], [-6.448, 7.977, 7.0], [-8.52, -0.399, 7.0], [-3.915, 1.197, 7.0], [-9.441, 4.387, 7.135], [-2.303, -0.798, 7.135], [-4.836, 5.983, 7.135], [-6.908, -2.393, 7.135], [-1.612, 1.994, 7.135], [-6.218, 0.399, 7.135], [-10.132, 1.595, 7.135], [-5.527, 3.191, 7.135]]}, "structure_after_dft": {"cell_A": [[-1.842, 9.572, 0.0], [-9.211, -3.191, 0.0], [0.0, 0.0, 27.286]], "symbols": ["Pt", "Se", "Se", "Pt", "Se", "Se", "Pt", "Se", "Se", "Pt", "Se", "Se", "Pt", "Se", "Se", "Pt", "Se", "Se", "Pt", "Se", "Se", "Pt", "Se", "Se", "Al", "Al", "Al", "Al", "Al", "Al", "Al", "Al", "Ni", "Ni", "Ni", "Ni", "Ni", "Ni", "Ni", "Ni", "Al", "Al", "Al", "Al", "Al", "Al", "Al", "Al", "Ni", "Ni", "Ni", "Ni", "Ni", "Ni", "Ni", "Ni", "Al", "Al", "Al", "Al", "Al", "Al", "Al", "Al", "Ni", "Ni", "Ni", "Ni", "Ni", "Ni", "Ni", "Ni", "Al", "Al", "Al", "Al", "Al", "Al", "Al", "Al", "Ni", "Ni", "Ni", "Ni", "Ni", "Ni", "Ni", "Ni", "Al", "Al", "Al", "Al", "Al", "Al", "Al", "Al", "Ni", "Ni", "Ni", "Ni", "Ni", "Ni", "Ni", "Ni"], "positions_A": [[-12.269, 1.434, 18.791], [-12.199, 3.577, 20.102], [-10.405, 2.398, 17.396], [-14.113, 4.665, 18.894], [-14.106, 6.824, 20.184], [-12.357, 5.743, 17.389], [-8.554, 1.49, 18.843], [-8.586, 3.662, 20.04], [-6.616, 2.596, 17.332], [-10.445, 4.627, 18.669], [-10.446, 6.67, 20.122], [-8.64, 5.739, 17.204], [-12.271, 7.843, 18.824], [-12.299, 9.964, 20.161], [-10.377, 8.92, 17.628], [-4.879, 1.464, 18.808], [-4.93, 3.584, 20.107], [-3.016, 2.467, 17.354], [-6.739, 4.689, 18.724], [-6.764, 6.723, 20.172], [-4.866, 5.782, 17.48], [-8.592, 7.815, 18.911], [-8.55, 10.089, 20.218], [-6.788, 8.852, 17.556], [-4.586, -1.586, 15.128], [-8.528, -0.405, 15.139], [0.008, 0.035, 15.084], [-3.92, 1.183, 15.09], [-7.878, 2.376, 15.09], [-3.267, 3.985, 15.093], [-7.092, 5.158, 15.07], [-2.546, 6.809, 15.07], [-6.226, 0.392, 15.018], [-10.204, 1.676, 15.124], [-1.645, 2.043, 15.017], [-5.559, 3.158, 15.088], [-9.41, 4.405, 15.046], [-4.828, 5.968, 15.16], [-6.889, -2.48, 15.073], [-2.251, -0.785, 15.106], [-4.49, 7.379, 13.113], [-6.563, -0.997, 13.113], [-9.096, 5.783, 13.113], [-1.957, 0.598, 13.113], [-5.872, 1.795, 13.113], [-1.266, 3.39, 13.113], [-5.181, 4.587, 13.113], [-9.787, 2.991, 13.113], [-4.26, -0.199, 13.112], [-8.175, 0.997, 13.112], [-8.866, -1.795, 13.112], [-3.569, 2.592, 13.112], [-7.484, 3.789, 13.112], [-2.878, 5.384, 13.112], [-6.793, 6.581, 13.112], [-2.188, 8.177, 13.112], [-2.533, 6.78, 11.106], [-4.606, -1.595, 11.106], [-7.139, 5.185, 11.106], [0.0, 0.0, 11.106], [-3.915, 1.197, 11.106], [-8.52, -0.399, 11.106], [-3.224, 3.988, 11.106], [-7.829, 2.393, 11.106], [-2.303, -0.798, 11.097], [-6.218, 0.399, 11.097], [-6.908, -2.393, 11.097], [-1.612, 1.994, 11.097], [-5.527, 3.191, 11.097], [-10.132, 1.595, 11.097], [-4.836, 5.983, 11.097], [-9.441, 4.387, 11.097], [-9.787, 2.991, 9.09], [-4.49, 7.379, 9.09], [-5.181, 4.587, 9.09], [-9.096, 5.783, 9.09], [-1.957, 0.598, 9.09], [-6.563, -0.997, 9.09], [-1.266, 3.39, 9.09], [-5.872, 1.795, 9.09], [-2.188, 8.177, 9.111], [-4.26, -0.199, 9.111], [-6.793, 6.581, 9.111], [-8.866, -1.795, 9.111], [-3.569, 2.592, 9.111], [-8.175, 0.997, 9.111], [-2.878, 5.384, 9.111], [-7.484, 3.789, 9.111], [-7.829, 2.393, 7.01], [-2.533, 6.78, 7.01], [-3.224, 3.988, 7.01], [-7.139, 5.185, 7.01], [-11.053, 6.382, 7.01], [-6.448, 7.977, 7.01], [-8.52, -0.399, 7.01], [-3.915, 1.197, 7.01], [-9.441, 4.387, 7.192], [-2.303, -0.798, 7.192], [-4.836, 5.983, 7.192], [-6.908, -2.393, 7.192], [-1.612, 1.994, 7.192], [-6.218, 0.399, 7.192], [-10.132, 1.595, 7.192], [-5.527, 3.191, 7.192]]}}, {"contact_thickness": "6 planes", "contact_strains": [0.037, -0.0179], "area_A2": 94.05, "weight": 0.5, "values": {"electron_barrier_eV": 1.028, "hole_barrier_eV": 0.713, "work_function_of_slab_underside_eV": 4.903, "vacuum_level_change_on_adding_sheet_eV": 0.014, "rigid_work_of_separation_J_per_m2": 1.063, "spacing_between_outer_planes_A": 2.332}, "largest_force_eV_per_A": 0.036, "structure_from_learned_potential": {"cell_A": [[-1.842, 9.572, 0.0], [-9.211, -3.191, 0.0], [0.0, 0.0, 29.31]], "symbols": ["Pt", "Se", "Se", "Pt", "Se", "Se", "Pt", "Se", "Se", "Pt", "Se", "Se", "Pt", "Se", "Se", "Pt", "Se", "Se", "Pt", "Se", "Se", "Pt", "Se", "Se", "Al", "Al", "Al", "Al", "Al", "Al", "Al", "Al", "Ni", "Ni", "Ni", "Ni", "Ni", "Ni", "Ni", "Ni", "Al", "Al", "Al", "Al", "Al", "Al", "Al", "Al", "Ni", "Ni", "Ni", "Ni", "Ni", "Ni", "Ni", "Ni", "Al", "Al", "Al", "Al", "Al", "Al", "Al", "Al", "Ni", "Ni", "Ni", "Ni", "Ni", "Ni", "Ni", "Ni", "Al", "Al", "Al", "Al", "Al", "Al", "Al", "Al", "Ni", "Ni", "Ni", "Ni", "Ni", "Ni", "Ni", "Ni", "Al", "Al", "Al", "Al", "Al", "Al", "Al", "Al", "Ni", "Ni", "Ni", "Ni", "Ni", "Ni", "Ni", "Ni", "Al", "Al", "Al", "Al", "Al", "Al", "Al", "Al", "Ni", "Ni", "Ni", "Ni", "Ni", "Ni", "Ni", "Ni"], "positions_A": [[-14.231, 4.722, 20.902], [-14.221, 6.851, 22.244], [-12.466, 5.807, 19.446], [-16.053, 7.92, 20.919], [-16.083, 10.072, 22.208], [-14.218, 8.931, 19.499], [-10.551, 4.699, 20.72], [-10.558, 6.748, 22.18], [-8.714, 5.831, 19.313], [-12.39, 7.899, 20.884], [-12.385, 10.023, 22.242], [-10.506, 8.983, 19.671], [-14.199, 11.082, 20.85], [-14.158, 13.225, 22.158], [-12.336, 12.036, 19.425], [-6.851, 4.757, 20.795], [-6.857, 6.814, 22.229], [-4.968, 5.821, 19.516], [-8.7, 7.896, 20.948], [-8.669, 10.076, 22.31], [-6.915, 8.97, 19.584], [-10.502, 11.108, 20.92], [-10.553, 13.3, 22.12], [-8.638, 12.188, 19.496], [-4.583, -1.584, 17.146], [-8.514, -0.401, 17.165], [0.014, 0.021, 17.092], [-3.919, 1.202, 17.111], [-7.854, 2.38, 17.127], [-3.248, 3.973, 17.111], [-7.123, 5.169, 17.095], [-2.562, 6.798, 17.089], [-6.209, 0.381, 17.043], [-10.192, 1.671, 17.136], [-1.621, 2.017, 17.014], [-5.551, 3.187, 17.056], [-9.435, 4.393, 17.053], [-4.849, 5.965, 17.183], [-6.884, -2.461, 17.084], [-2.254, -0.775, 17.13], [-4.49, 7.379, 15.13], [-6.563, -0.997, 15.13], [-9.096, 5.783, 15.13], [-1.957, 0.598, 15.13], [-5.872, 1.795, 15.13], [-1.266, 3.39, 15.13], [-5.181, 4.587, 15.13], [-9.787, 2.991, 15.13], [-4.26, -0.199, 15.108], [-8.175, 0.997, 15.108], [-8.866, -1.795, 15.108], [-3.569, 2.592, 15.108], [-7.484, 3.789, 15.108], [-2.878, 5.384, 15.108], [-6.793, 6.581, 15.108], [-2.188, 8.177, 15.108], [-2.533, 6.78, 13.099], [-4.606, -1.595, 13.099], [-7.139, 5.185, 13.099], [0.0, 0.0, 13.099], [-3.915, 1.197, 13.099], [-8.52, -0.399, 13.099], [-3.224, 3.988, 13.099], [-7.829, 2.393, 13.099], [-2.303, -0.798, 13.11], [-6.218, 0.399, 13.11], [-6.908, -2.393, 13.11], [-1.612, 1.994, 13.11], [-5.527, 3.191, 13.11], [-10.132, 1.595, 13.11], [-4.836, 5.983, 13.11], [-9.441, 4.387, 13.11], [-9.787, 2.991, 11.091], [-4.49, 7.379, 11.091], [-5.181, 4.587, 11.091], [-9.096, 5.783, 11.091], [-1.957, 0.598, 11.091], [-6.563, -0.997, 11.091], [-1.266, 3.39, 11.091], [-5.872, 1.795, 11.091], [-2.188, 8.177, 11.077], [-4.26, -0.199, 11.077], [-6.793, 6.581, 11.077], [-8.866, -1.795, 11.077], [-3.569, 2.592, 11.077], [-8.175, 0.997, 11.077], [-2.878, 5.384, 11.077], [-7.484, 3.789, 11.077], [-7.829, 2.393, 9.052], [-2.533, 6.78, 9.052], [-3.224, 3.988, 9.052], [-7.139, 5.185, 9.052], [-11.053, 6.382, 9.052], [-6.448, 7.977, 9.052], [-8.52, -0.399, 9.052], [-3.915, 1.197, 9.052], [-9.441, 4.387, 9.105], [-2.303, -0.798, 9.105], [-4.836, 5.983, 9.105], [-6.908, -2.393, 9.105], [-1.612, 1.994, 9.105], [-6.218, 0.399, 9.105], [-10.132, 1.595, 9.105], [-5.527, 3.191, 9.105], [-5.872, 1.795, 7.0], [-9.787, 2.991, 7.0], [-1.266, 3.39, 7.0], [-5.181, 4.587, 7.0], [-9.096, 5.783, 7.0], [-4.49, 7.379, 7.0], [-6.563, -0.997, 7.0], [-1.957, 0.598, 7.0], [-7.484, 3.789, 7.133], [-2.188, 8.177, 7.133], [-2.878, 5.384, 7.133], [-6.793, 6.581, 7.133], [-8.866, -1.795, 7.133], [-4.26, -0.199, 7.133], [-8.175, 0.997, 7.133], [-3.569, 2.592, 7.133]]}, "structure_after_dft": {"cell_A": [[-1.842, 9.572, 0.0], [-9.211, -3.191, 0.0], [0.0, 0.0, 29.31]], "symbols": ["Pt", "Se", "Se", "Pt", "Se", "Se", "Pt", "Se", "Se", "Pt", "Se", "Se", "Pt", "Se", "Se", "Pt", "Se", "Se", "Pt", "Se", "Se", "Pt", "Se", "Se", "Al", "Al", "Al", "Al", "Al", "Al", "Al", "Al", "Ni", "Ni", "Ni", "Ni", "Ni", "Ni", "Ni", "Ni", "Al", "Al", "Al", "Al", "Al", "Al", "Al", "Al", "Ni", "Ni", "Ni", "Ni", "Ni", "Ni", "Ni", "Ni", "Al", "Al", "Al", "Al", "Al", "Al", "Al", "Al", "Ni", "Ni", "Ni", "Ni", "Ni", "Ni", "Ni", "Ni", "Al", "Al", "Al", "Al", "Al", "Al", "Al", "Al", "Ni", "Ni", "Ni", "Ni", "Ni", "Ni", "Ni", "Ni", "Al", "Al", "Al", "Al", "Al", "Al", "Al", "Al", "Ni", "Ni", "Ni", "Ni", "Ni", "Ni", "Ni", "Ni", "Al", "Al", "Al", "Al", "Al", "Al", "Al", "Al", "Ni", "Ni", "Ni", "Ni", "Ni", "Ni", "Ni", "Ni"], "positions_A": [[-14.196, 4.728, 20.889], [-14.19, 6.874, 22.192], [-12.428, 5.798, 19.407], [-16.016, 7.907, 20.837], [-16.06, 10.028, 22.141], [-14.165, 8.899, 19.378], [-10.518, 4.682, 20.687], [-10.528, 6.725, 22.138], [-8.703, 5.787, 19.226], [-12.356, 7.903, 20.839], [-12.375, 10.026, 22.182], [-10.462, 8.973, 19.646], [-14.19, 11.059, 20.813], [-14.122, 13.213, 22.109], [-12.328, 12.024, 19.402], [-6.811, 4.746, 20.745], [-6.834, 6.792, 22.172], [-4.935, 5.831, 19.493], [-8.678, 7.87, 20.921], [-8.636, 10.136, 22.233], [-6.898, 8.93, 19.531], [-10.472, 11.12, 20.859], [-10.504, 13.289, 22.063], [-8.548, 12.216, 19.378], [-4.58, -1.588, 17.138], [-8.523, -0.403, 17.156], [0.01, 0.036, 17.094], [-3.917, 1.189, 17.11], [-7.879, 2.372, 17.111], [-3.269, 3.982, 17.111], [-7.104, 5.16, 17.088], [-2.552, 6.81, 17.092], [-6.215, 0.382, 17.048], [-10.21, 1.676, 17.128], [-1.635, 2.036, 17.018], [-5.567, 3.172, 17.087], [-9.416, 4.404, 17.057], [-4.84, 5.973, 17.168], [-6.889, -2.473, 17.083], [-2.246, -0.782, 17.119], [-4.49, 7.379, 15.128], [-6.563, -0.997, 15.128], [-9.096, 5.783, 15.128], [-1.957, 0.598, 15.128], [-5.872, 1.795, 15.128], [-1.266, 3.39, 15.128], [-5.181, 4.587, 15.128], [-9.787, 2.991, 15.128], [-4.26, -0.199, 15.131], [-8.175, 0.997, 15.131], [-8.866, -1.795, 15.131], [-3.569, 2.592, 15.131], [-7.484, 3.789, 15.131], [-2.878, 5.384, 15.131], [-6.793, 6.581, 15.131], [-2.188, 8.177, 15.131], [-2.533, 6.78, 13.118], [-4.606, -1.595, 13.118], [-7.139, 5.185, 13.118], [0.0, 0.0, 13.118], [-3.915, 1.197, 13.118], [-8.52, -0.399, 13.118], [-3.224, 3.988, 13.118], [-7.829, 2.393, 13.118], [-2.303, -0.798, 13.126], [-6.218, 0.399, 13.126], [-6.908, -2.393, 13.126], [-1.612, 1.994, 13.126], [-5.527, 3.191, 13.126], [-10.132, 1.595, 13.126], [-4.836, 5.983, 13.126], [-9.441, 4.387, 13.126], [-9.787, 2.991, 11.118], [-4.49, 7.379, 11.118], [-5.181, 4.587, 11.118], [-9.096, 5.783, 11.118], [-1.957, 0.598, 11.118], [-6.563, -0.997, 11.118], [-1.266, 3.39, 11.118], [-5.872, 1.795, 11.118], [-2.188, 8.177, 11.099], [-4.26, -0.199, 11.099], [-6.793, 6.581, 11.099], [-8.866, -1.795, 11.099], [-3.569, 2.592, 11.099], [-8.175, 0.997, 11.099], [-2.878, 5.384, 11.099], [-7.484, 3.789, 11.099], [-7.829, 2.393, 9.096], [-2.533, 6.78, 9.096], [-3.224, 3.988, 9.096], [-7.139, 5.185, 9.096], [-11.053, 6.382, 9.096], [-6.448, 7.977, 9.096], [-8.52, -0.399, 9.096], [-3.915, 1.197, 9.096], [-9.441, 4.387, 9.122], [-2.303, -0.798, 9.122], [-4.836, 5.983, 9.122], [-6.908, -2.393, 9.122], [-1.612, 1.994, 9.122], [-6.218, 0.399, 9.122], [-10.132, 1.595, 9.122], [-5.527, 3.191, 9.122], [-5.872, 1.795, 7.02], [-9.787, 2.991, 7.02], [-1.266, 3.39, 7.02], [-5.181, 4.587, 7.02], [-9.096, 5.783, 7.02], [-4.49, 7.379, 7.02], [-6.563, -0.997, 7.02], [-1.957, 0.598, 7.02], [-7.484, 3.789, 7.2], [-2.188, 8.177, 7.2], [-2.878, 5.384, 7.2], [-6.793, 6.581, 7.2], [-8.866, -1.795, 7.2], [-4.26, -0.199, 7.2], [-8.175, 0.997, 7.2], [-3.569, 2.592, 7.2]]}}], "notes_on_the_results": {"notes": ["the sheet is chemically bound, by over 1 J/m², so mixed states may lie in its gap, and the barriers only say where the free sheet's edges would lie"]}, "run_times": ["starting structure from the learned potential PET-MAD, 2 runs (104 to 120 atoms): 72 to 82 s each on 16 vCPUs (AMD EPYC).", "r²SCAN+rVV10 relaxation in our DFT code, 2 runs (104 to 120 atoms): 331 to 384 s each on 60 vCPUs (AMD EPYC).", "r²SCAN+rVV10 single point in our DFT code, 2 runs (104 to 120 atoms): 216 to 272 s each on 60 vCPUs (AMD EPYC).", "r²SCAN+rVV10 single points on the whole and its two parts in our DFT code, 2 runs (104 to 120 atoms): 223 to 259 s each on 60 vCPUs (AMD EPYC)."]}